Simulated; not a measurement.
{"formula": "SrPdP", "space_group": "I4_1md", "property": "orbital make-up of the electronic states", "method": {"name": "r²SCAN, with Löwdin's projections of the states", "program": "our DFT code", "known_error": "In our tests on 61 crystals, our DFT code and VASP agreed within 0.05 eV on a centre and 1 point on a share nine times in ten, but another choice of orbitals often changes a share by 10 to 60% of itself, and typically moves a centre by 0.1 eV, or by 0.3 for an early metal's d and 0.7 for a metal's p."}, "notes": ["Our DFT code projects the states on free atoms' orbitals, made orthogonal by Löwdin's method, and our own script averages over energy, so counts and shares are approximate.", "A shell's centre is the mean energy of the middle 80% of its filled states, over all its element's atoms, and its marks are the means around their 10% and 90% points. Its count includes its share of the bonds, so a formally empty shell has one too.", "Energies are from the Fermi level, and states are counted down to −12 eV, or −17 for P 3p. A shell may have gaps between its marks, so its centre is a mean and needn't be a level. Weight in a distant band can pull a mark far out, and the centre too.", "Densities of states are of both spins, and are converged to about 5%, except beside narrow peaks and in dips. Those at the Fermi level are averaged over about 0.1 eV, so beside a steep edge they take in its tail.", "The rest of the states lies in shells that aren't named, such as most elements' outer s, or in no orbital, as between the atoms. Most metals' empty p shells aren't projected on, so their neighbours' counts and shares take in part of that weight.", "The empty d shell of Sr is projected on for the shares, and not for the counts.", "The d shell of Sr is wide enough to take in part of the neighbours' states, so its weight at the Fermi level can be too high."], "caution": "The crystal's structure or ground state is in some doubt; see the notes after the results.", "structure": {"cell": {"a": 4.242, "c": 14.453}, "sites": [["Sr", "4a", 0, 0, 0], ["Pd", "4a", 0, 0, 0.4157], ["P", "4a", 0, 0, 0.5828]], "relaxed_in": "r²SCAN", "starting_structure": "a calculated one from the Alexandria database"}, "values": {"filled_shells": {"Pd 4d": {"electrons_per_atom": 9.4, "centre_eV": -3.22, "lower_mark_eV": -4.7, "upper_mark_eV": -1.6}, "P 3p": {"electrons_per_atom": 4.2, "centre_eV": -2.81, "lower_mark_eV": -4.9, "upper_mark_eV": -0.5}}, "states_at_the_fermi_level_per_eV_per_atom": 0.4, "mean_states_per_eV_per_atom_in_ranges_from_the_fermi_level": {"−1.5 to 0 eV": 0.62, "−0.3 to 0 eV": 0.5, "0 to 0.3 eV": 0.39, "0 to 1.5 eV": 0.28}, "shares_at_the_fermi_level_percent": {"P 3p": 46, "Pd 4d": 28, "Sr 4d": 17, "the rest": 8}, "states_at_the_fermi_level_per_eV_per_atom_of_its_element": {"Sr 4d": 0.21, "Pd 4d": 0.34, "P 3p": 0.56}}, "ground_state": {"method": "r²SCAN", "program": "our DFT code", "energy_above_hull_meV_per_atom": 13, "magnetic_order": "none"}, "notes_on_the_results": {"notes": ["Within 1.5 eV of the Fermi level the density of states, per eV and atom and averaged over about 0.1 eV, is highest (0.92) at −1.15 eV. Within 1.5 eV of the Fermi level it is lowest (0.17) at +1.00 eV.", "The remaining notes are on the crystal's structure and ground state.", "The crystal lies 13 meV per atom above another structure of this formula, one built by analogy with a form of SrPdAs, in space group P6_3/mmc."]}, "run_times": {"this_property": ["Our DFT code, r²SCAN single point with density of states, 2 runs (6 atoms, 9×9×9 k-mesh, 16×16×16 k-mesh for the density of states): 12 to 15 s each on 16 vCPUs.", "Of these, the runs added for the analysis of the shells (methods run: r²SCAN) used 4.0 vCPU-minutes.", "Of these, the runs added for the analysis of the Fermi level (methods run: r²SCAN) used 3.2 vCPU-minutes.", "A calculation may also rest on runs that weren't added for it."]}}